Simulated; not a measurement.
{"series": "Ions by the loss of F from CF2X, in the gas", "what_changes": "the ligand X", "about": "These values are gathered from the members' own records, and the series may have further members that aren't given here. A pair of members is compared in the methods that have both. The methods disagree on it if two put it in opposite orders, each by more than any stated margin, and it's otherwise too close to tell if one is within that margin. Signs are counted likewise. A percentage is null where the mean size is within the margin. Agreement between methods doesn't show that they're right.", "quantities": [{"quantity": "the threshold at 0 K of dissociative attachment, with the electron on what is lost, in eV", "methods_and_checks": ["A threshold is the least energy that an electron has to bring for the parts at rest, with no barrier or resonance calculated, and a negative one means that the step gives out energy. Single points in PySCF, in a triple-zeta basis with diffuse functions (quadruple zeta for CCSD(T)), on ωB97X-D3(BJ) structures, with a shared spin–orbit shift and, unless the value is vertical, zero-point energy. A member may never have been made. Each ion has the lowest form that any start reached. Other isomers weren't searched for, and may lie lower. Thresholds of attachment aren't checked against measurements."], "members": [{"member": "e⁻ + CHF2 → CHF + F⁻ (X = H)", "ωB97M-V": 1.45, "PBE0-D3(BJ)": 1.88, "r²SCAN-D4": 1.83, "B2GP-PLYP-D3(BJ)": 1.55, "CCSD(T)": 1.41}, {"member": "e⁻ + CF3 → CF2 + F⁻ (X = F)", "ωB97M-V": 0.2, "PBE0-D3(BJ)": 0.64, "r²SCAN-D4": 0.69, "B2GP-PLYP-D3(BJ)": 0.31, "CCSD(T)": 0.2}, {"member": "e⁻ + CF2Cl → CFCl + F⁻ (X = Cl)", "ωB97M-V": 0.58, "PBE0-D3(BJ)": 0.95, "r²SCAN-D4": 0.96, "B2GP-PLYP-D3(BJ)": 0.65, "CCSD(T)": 0.54}, {"member": "e⁻ + CF2Br → CFBr + F⁻ (X = Br)", "ωB97M-V": 0.65, "PBE0-D3(BJ)": 0.99, "r²SCAN-D4": 0.98, "B2GP-PLYP-D3(BJ)": 0.7, "CCSD(T)": 0.59}, {"member": "e⁻ + CF2I → CFI + F⁻ (X = I)", "ωB97M-V": 0.81, "PBE0-D3(BJ)": 1.09, "r²SCAN-D4": 1.07, "B2GP-PLYP-D3(BJ)": 0.82, "CCSD(T)": 0.71}], "agreement": {"margin": 0.05, "all methods": {"on_each_member's_sign": {"agree": 5, "disagree": 0}, "on_each_pair's_order": {"agree": 9, "disagree": 0, "too_close_to_tell": 1}}, "PBE0-D3(BJ) against ωB97M-V": {"on_each_member's_sign": {"agree": 5, "disagree": 0}, "on_each_pair's_order": {"agree": 9, "disagree": 0, "too_close_to_tell": 1}, "mean_difference": 0.372, "mean_absolute_difference_as_percent_of_the_mean_size": 50.4, "mean_absolute_difference_in_changes_between_members_as_percent_of_their_mean_size": 15.0}, "r²SCAN-D4 against ωB97M-V": {"on_each_member's_sign": {"agree": 5, "disagree": 0}, "on_each_pair's_order": {"agree": 9, "disagree": 0, "too_close_to_tell": 1}, "mean_difference": 0.368, "mean_absolute_difference_as_percent_of_the_mean_size": 49.9, "mean_absolute_difference_in_changes_between_members_as_percent_of_their_mean_size": 18.7}, "B2GP-PLYP-D3(BJ) against ωB97M-V": {"on_each_member's_sign": {"agree": 5, "disagree": 0}, "on_each_pair's_order": {"agree": 9, "disagree": 0, "too_close_to_tell": 1}, "mean_difference": 0.068, "mean_absolute_difference_as_percent_of_the_mean_size": 9.2, "mean_absolute_difference_in_changes_between_members_as_percent_of_their_mean_size": 9.2}, "CCSD(T) against ωB97M-V": {"on_each_member's_sign": {"agree": 5, "disagree": 0}, "on_each_pair's_order": {"agree": 9, "disagree": 0, "too_close_to_tell": 1}, "mean_difference": -0.048, "mean_absolute_difference_as_percent_of_the_mean_size": 6.5, "mean_absolute_difference_in_changes_between_members_as_percent_of_their_mean_size": 8.1}}}, {"quantity": "the threshold at 0 K of dissociative ionisation, in eV", "methods_and_checks": ["A threshold is the least energy that an electron has to bring for the parts at rest, with no barrier or resonance calculated, and a negative one means that the step gives out energy. Single points in PySCF, in a triple-zeta basis with diffuse functions (quadruple zeta for CCSD(T)), on ωB97X-D3(BJ) structures, with a shared spin–orbit shift and, unless the value is vertical, zero-point energy. A member may never have been made. Each ion has the lowest form that any start reached. Other isomers weren't searched for, and may lie lower. The check that follows covers only the members that are marked as within it. On 16 measured thresholds of dissociative ionisation (of halomethanes, three hydrides and three carbonyls), ωB97M-V is off by a mean of 0.25 eV (2.1%), which passes the limit of 3% that was set beforehand, as do its trends."], "members": [{"member": "e⁻ + CF3 → CF2⁺ + F + 2 e⁻ (X = F)", "ωB97M-V": 14.93, "PBE0-D3(BJ)": 14.99, "r²SCAN-D4": 15.0, "B2GP-PLYP-D3(BJ)": 14.91, "CCSD(T)": 14.96}, {"member": "e⁻ + CF2Cl → CFCl⁺ + F + 2 e⁻ (X = Cl)", "ωB97M-V": 14.04, "PBE0-D3(BJ)": 14.07, "r²SCAN-D4": 14.08, "B2GP-PLYP-D3(BJ)": 13.99, "CCSD(T)": 14.05}, {"member": "e⁻ + CF2Br → CFBr⁺ + F + 2 e⁻ (X = Br)", "ωB97M-V": 13.83, "PBE0-D3(BJ)": 13.85, "r²SCAN-D4": 13.86, "B2GP-PLYP-D3(BJ)": 13.76, "CCSD(T)": 13.8}, {"member": "e⁻ + CF2I → CFI⁺ + F + 2 e⁻ (X = I)", "ωB97M-V": 13.47, "PBE0-D3(BJ)": 13.46, "r²SCAN-D4": 13.47, "B2GP-PLYP-D3(BJ)": 13.36, "CCSD(T)": 13.37}], "agreement": {"margin": 0.05, "all methods": {"on_each_member's_sign": {"agree": 4, "disagree": 0}, "on_each_pair's_order": {"agree": 6, "disagree": 0}}, "PBE0-D3(BJ) against ωB97M-V": {"on_each_member's_sign": {"agree": 4, "disagree": 0}, "on_each_pair's_order": {"agree": 6, "disagree": 0}, "mean_difference": 0.025, "mean_absolute_difference_as_percent_of_the_mean_size": 0.2, "mean_absolute_difference_in_changes_between_members_as_percent_of_their_mean_size": 4.8}, "r²SCAN-D4 against ωB97M-V": {"on_each_member's_sign": {"agree": 4, "disagree": 0}, "on_each_pair's_order": {"agree": 6, "disagree": 0}, "mean_difference": 0.035, "mean_absolute_difference_as_percent_of_the_mean_size": 0.2, "mean_absolute_difference_in_changes_between_members_as_percent_of_their_mean_size": 4.8}, "B2GP-PLYP-D3(BJ) against ωB97M-V": {"on_each_member's_sign": {"agree": 4, "disagree": 0}, "on_each_pair's_order": {"agree": 6, "disagree": 0}, "mean_difference": -0.0625, "mean_absolute_difference_as_percent_of_the_mean_size": 0.4, "mean_absolute_difference_in_changes_between_members_as_percent_of_their_mean_size": 6.3}, "CCSD(T) against ωB97M-V": {"on_each_member's_sign": {"agree": 4, "disagree": 0}, "on_each_pair's_order": {"agree": 6, "disagree": 0}, "mean_difference": -0.0225, "mean_absolute_difference_as_percent_of_the_mean_size": 0.3, "mean_absolute_difference_in_changes_between_members_as_percent_of_their_mean_size": 9.4}}}, {"quantity": "the threshold at 0 K of dissociative attachment, with the electron on what remains, in eV", "methods_and_checks": ["A threshold is the least energy that an electron has to bring for the parts at rest, with no barrier or resonance calculated, and a negative one means that the step gives out energy. Single points in PySCF, in a triple-zeta basis with diffuse functions (quadruple zeta for CCSD(T)), on ωB97X-D3(BJ) structures, with a shared spin–orbit shift and, unless the value is vertical, zero-point energy. A member may never have been made. Each ion has the lowest form that any start reached. Other isomers weren't searched for, and may lie lower. Thresholds of attachment aren't checked against measurements."], "members": [{"member": "e⁻ + CF3 → CF2⁻ + F (X = F)", "ωB97M-V": 3.38, "PBE0-D3(BJ)": 3.54, "r²SCAN-D4": 3.54, "B2GP-PLYP-D3(BJ)": 3.42, "CCSD(T)": 3.41}, {"member": "e⁻ + CF2Cl → CFCl⁻ + F (X = Cl)", "ωB97M-V": 2.93, "PBE0-D3(BJ)": 3.02, "r²SCAN-D4": 3.0, "B2GP-PLYP-D3(BJ)": 2.91, "CCSD(T)": 2.89}, {"member": "e⁻ + CF2Br → CFBr⁻ + F (X = Br)", "ωB97M-V": 2.73, "PBE0-D3(BJ)": 2.8, "r²SCAN-D4": 2.78, "B2GP-PLYP-D3(BJ)": 2.7, "CCSD(T)": 2.67}, {"member": "e⁻ + CF2I → CFI⁻ + F (X = I)", "ωB97M-V": 2.56, "PBE0-D3(BJ)": 2.62, "r²SCAN-D4": 2.6, "B2GP-PLYP-D3(BJ)": 2.54, "CCSD(T)": 2.51}], "agreement": {"margin": 0.05, "all methods": {"on_each_member's_sign": {"agree": 4, "disagree": 0}, "on_each_pair's_order": {"agree": 6, "disagree": 0}}, "PBE0-D3(BJ) against ωB97M-V": {"on_each_member's_sign": {"agree": 4, "disagree": 0}, "on_each_pair's_order": {"agree": 6, "disagree": 0}, "mean_difference": 0.095, "mean_absolute_difference_as_percent_of_the_mean_size": 3.3, "mean_absolute_difference_in_changes_between_members_as_percent_of_their_mean_size": 12.0}, "r²SCAN-D4 against ωB97M-V": {"on_each_member's_sign": {"agree": 4, "disagree": 0}, "on_each_pair's_order": {"agree": 6, "disagree": 0}, "mean_difference": 0.08, "mean_absolute_difference_as_percent_of_the_mean_size": 2.8, "mean_absolute_difference_in_changes_between_members_as_percent_of_their_mean_size": 14.3}, "B2GP-PLYP-D3(BJ) against ωB97M-V": {"on_each_member's_sign": {"agree": 4, "disagree": 0}, "on_each_pair's_order": {"agree": 6, "disagree": 0}, "mean_difference": -0.0075, "mean_absolute_difference_as_percent_of_the_mean_size": 0.9, "mean_absolute_difference_in_changes_between_members_as_percent_of_their_mean_size": 7.9}, "CCSD(T) against ωB97M-V": {"on_each_member's_sign": {"agree": 4, "disagree": 0}, "on_each_pair's_order": {"agree": 6, "disagree": 0}, "mean_difference": -0.03, "mean_absolute_difference_as_percent_of_the_mean_size": 1.6, "mean_absolute_difference_in_changes_between_members_as_percent_of_their_mean_size": 10.5}}}]}